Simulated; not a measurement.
{"material": "YTe on AlGaN₂(000-1)", "family": "contacts to nitride semiconductors", "design": {"semiconductor": "AlGaN2", "face": "(000-1)", "contact": "YTe"}, "name": "YTe on AlGaN₂(000-1)", "semiconductor": "AlGaN2", "semiconductor_face": "(000-1)", "contact": "YTe", "contact_structure": "relaxed from COD 9008769", "contact_space_group": "Fm-3m", "spin": "none, so any magnetic order is left out", "terminating_element": null, "segregated_element": null, "method": "Periodic cells of alternating semiconductor and contact, each with two interfaces and its own orientation of the contact, which takes the strain. The learned potential PET-MAD chose each cell's endings and arrangement. Our DFT code then relaxed all but the semiconductor's middle in r²SCAN (PAW, 480 eV). A barrier joins r²SCAN's Fermi level to the bulk's HSE06 band edges through the electrostatic potential in that middle, with spin–orbit coupling in the valence edge. It is the named face's, and the interface energy is the mean of that face's and the opposite one's. The interface energy is against the bulk semiconductor and the strained contact, whose strain energy is the learned potential's, at the chemical potentials given, which are in the middle of any range that is left free, and against the pure element for any added atoms. That with no reservoir has each cell at the potentials that favour it least, of those that the two crystals allow with the difference between the two mixed elements held as given. A relaxation has settled once its forces are under 0.12 eV/Å and the next step promises under 0.03 eV, or once they are under 0.35 eV/Å and two steps have gained under 0.03 eV.", "check_against_measurements": {"summary": "This method failed its comparison with measurements on such contacts. Against published electron barriers of 13 contacts on GaN and AlN, it was 1.16 eV off (root mean square), though studies of n-type and p-type layers differ by more than that among themselves. Within one study, the difference between two contacts was 1.00 eV off, which is worse than the 0.42 eV of predicting none. AlGaN₂, BN, most compounds and interface energies are unchecked. That comparison came before the search was made to favour stoichiometric faces, and a rerun of most of its cases was still worse than predicting none. The calculated gaps of GaN and AlN are 3.15 and 5.61 eV, against a measured 3.43 (Liu et al., MRS Proceedings) and 6.02 (Physical Review B 82, 075208, 2010). So these values are this method's, and aren't known to be a real contact's.", "properties": {}}, "notes": ["across this face the ordered alloy is a stack of pure planes, and each face is tried with only three of its four endings, so which parent compound's layer the contact meets, and a surplus of up to a plane, needn't be a preference", "on this polar face the barrier is rough, as the potential's slope in the semiconductor's middle is followed in a straight line to the face", "every interface is clean and at 0 K; the search lets the outer 3 to 4 Å of each crystal mix, which for a reactive metal can take up most or all of the contact, as that may be only 11 Å thick", "the search is short and can miss the lowest arrangement, and the barriers have no image lowering or band bending", "the k-mesh is shifted to leave out the zone's centre, so states at a band's very edge aren't sampled; a negative barrier means that the Fermi level lies in the band, and its size is rough", "VASP supplied the band edges' small steps from the k-mesh to the true extrema, and the spin–orbit shift", "the two mixed elements' chemical potentials differ as the energies of formation of AlN and GaN do, or as nearly as the contact allows", "in choosing the cells, any more or less N than a stoichiometric face has was priced at whichever end of the semiconductor's range of chemical potentials favours it least", "AlGaN₂ is an ordered crystal, which stands for the alloy with equal parts", "the search could add or remove outer atoms, so the element that meets the contact needn't be the one that usually ends this face"], "caution": "Some of these results are doubtful; see the notes after them.", "electron_barrier_eV": 2.69, "hole_barrier_eV": 1.49, "hse06_band_gap_eV": 4.18, "interface_energy_J_per_m2": 0.24, "interface_energy_with_no_reservoir_J_per_m2": 1.1, "values_are": "means over the cells", "cells_without_a_result": 0, "barrier_standard_error_eV": 1.34, "barrier_standard_error_is": "from these cells' scatter", "chemical_potentials_against_the_elements_eV": {"Al": -2.6, "Ga": -0.65, "N": -0.65, "Y": -1.54, "Te": -1.54}, "cells": [{"contact_face": "(111)", "contact_strains_percent": [-4.5, -4.5], "area_angstrom2": 60.0, "formula": "Al27Ga28N59Te13Y16", "electron_barrier_eV": 1.35, "hole_barrier_eV": 2.83, "interface_energy_J_per_m2": 0.07, "rough_electron_barrier_at_the_opposite_face_eV": 1.57, "k_mesh": [4, 4, 1], "largest_force_eV_per_angstrom": 0.193, "relaxation_settled": true, "thickest_mixed_layer_angstrom": 0.0, "contact_atoms": 29, "contact_atoms_over_3.6_angstrom_from_the_semiconductors": 19, "structure_from_the_learned_potential": {"lattice_angstrom": [[6.291, 5.448, 0.0], [-7.864, 2.724, 0.0], [2.212, 1.366, 35.12]], "species": ["Te", "Te", "Te", "Te", "Y", "Y", "Y", "Te", "N", "N", "N", "Y", "Ga", "Ga", "N", "Ga", "N", "Ga", "N", "N", "N", "N", "Ga", "Ga", "N", "Ga", "Al", "Al", "Al", "Al", "Al", "Al", "Al", "N", "N", "N", "N", "N", "N", "N", "Ga", "Ga", "Ga", "Ga", "Ga", "Ga", "Ga", "N", "N", "N", "N", "N", "N", "N", "Al", "Al", "Al", "Al", "Al", "Al", "Al", "N", "N", "N", "N", "N", "N", "N", "Ga", "Ga", "Ga", "Ga", "Ga", "Ga", "Ga", "N", "N", "N", "N", "N", "N", "N", "Al", "Al", "Al", "Al", "Al", "Al", "Al", "N", "N", "N", "N", "N", "N", "N", "Ga", "Ga", "Ga", "Ga", "Ga", "Ga", "Ga", "N", "N", "N", "N", "N", "N", "N", "Al", "Al", "Al", "Al", "Al", "Al", "N", "N", "N", "N", "N", "N", "N", "Y", "Y", "Y", "Y", "Te", "Te", "Te", "Te", "Y", "Y", "Y", "Y", "Te", "Te", "Te", "Te", "Y", "Y", "Y", "Y"], "cartesian_positions_angstrom": [[-4.484, 1.81, -13.171], [5.582, 5.926, -13.228], [2.459, 3.118, -13.281], [-1.377, 4.541, -13.295], [1.228, 5.038, -10.857], [-3.147, 6.002, -11.107], [-1.939, 2.616, -10.919], [-0.786, 7.343, -10.159], [0.045, 3.236, -10.059], [-3.391, 4.007, -10.073], [2.943, 3.844, -9.986], [1.936, 1.918, -10.414], [-0.006, 3.608, -8.116], [-3.226, 3.708, -8.133], [-1.62, 2.786, -7.383], [3.156, 3.712, -8.05], [1.58, 2.72, -7.363], [-1.523, 6.34, -7.779], [-3.165, 5.482, -7.337], [0.05, 5.391, -7.324], [-4.663, 2.688, -7.299], [3.121, 5.427, -7.228], [1.661, 6.35, -8.286], [-1.614, 0.925, -7.501], [-0.038, -0.015, -7.124], [-6.287, 3.564, -7.486], [-4.662, 2.687, -5.38], [-3.16, 5.448, -5.406], [-1.576, 2.786, -5.393], [0.03, 5.432, -5.42], [-0.013, -0.022, -5.24], [1.579, 2.752, -5.39], [3.106, 5.431, -5.346], [-6.269, 3.631, -4.871], [3.144, 3.623, -4.82], [-3.142, 3.645, -4.829], [-1.569, 6.325, -4.827], [-1.594, 0.939, -4.849], [0.008, 3.626, -4.837], [1.564, 6.349, -4.806], [-6.291, 3.632, -2.846], [3.145, 3.632, -2.846], [-3.145, 3.632, -2.846], [-1.573, 6.356, -2.846], [-1.573, 0.908, -2.846], [0.0, 3.632, -2.846], [1.573, 6.356, -2.846], [-4.718, 2.724, -2.178], [-3.145, 5.448, -2.178], [-1.573, 2.724, -2.178], [0.0, 5.448, -2.178], [0.0, 0.0, -2.178], [1.573, 2.724, -2.178], [3.145, 5.448, -2.178], [-4.718, 2.724, -0.286], [-3.145, 5.448, -0.286], [-1.573, 2.724, -0.286], [0.0, 5.448, -0.286], [0.0, 0.0, -0.286], [1.573, 2.724, -0.286], [3.145, 5.448, -0.286], [-6.291, 3.632, 0.286], [3.145, 3.632, 0.286], [-3.145, 3.632, 0.286], [-1.573, 6.356, 0.286], [-1.573, 0.908, 0.286], [0.0, 3.632, 0.286], [1.573, 6.356, 0.286], [-6.291, 3.632, 2.252], [3.145, 3.632, 2.252], [-3.145, 3.632, 2.252], [-1.573, 6.356, 2.252], [-1.573, 0.908, 2.252], [0.0, 3.632, 2.252], [1.573, 6.356, 2.252], [-4.718, 2.724, 2.919], [-3.145, 5.448, 2.919], [-1.573, 2.724, 2.919], [0.0, 5.448, 2.919], [0.0, 0.0, 2.919], [1.573, 2.724, 2.919], [3.145, 5.448, 2.919], [-4.717, 2.725, 4.808], [-3.145, 5.445, 4.807], [-1.576, 2.727, 4.801], [0.006, 5.451, 4.801], [0.005, 0.002, 4.807], [1.574, 2.72, 4.801], [3.144, 5.451, 4.807], [-6.288, 3.633, 5.402], [3.14, 3.631, 5.389], [-3.146, 3.629, 5.403], [-1.569, 6.352, 5.388], [-1.571, 0.913, 5.389], [0.0, 3.632, 5.384], [1.571, 6.358, 5.403], [0.0, 3.633, 7.316], [-1.565, 6.343, 7.328], [3.129, 3.634, 7.33], [-1.565, 0.923, 7.329], [-6.269, 3.618, 7.357], [1.575, 6.384, 7.357], [-3.168, 3.622, 7.358], [-4.718, 2.725, 8.086], [3.155, 5.454, 7.998], [-1.574, 8.162, 7.997], [-3.154, 5.456, 7.998], [0.01, 5.432, 8.04], [1.552, 2.724, 8.04], [-1.563, 2.743, 8.042], [-1.627, 8.139, 9.847], [-3.148, 5.514, 9.847], [3.202, 5.42, 9.85], [0.03, 5.411, 9.899], [1.523, 2.72, 9.901], [-1.551, 2.77, 9.903], [3.131, 3.598, 10.5], [-1.597, 0.939, 10.503], [-1.536, 6.364, 10.501], [-0.0, 3.634, 10.792], [-2.848, 3.856, 10.703], [1.615, 5.988, 10.705], [-6.633, 3.781, 10.704], [-4.717, 2.726, 10.416], [2.0, 4.463, 12.249], [-1.718, 4.952, 12.247], [-0.28, 1.47, 12.252], [-4.074, 5.015, 14.224], [-0.751, 7.569, 14.255], [3.236, 6.443, 14.258], [-0.006, 3.618, 14.505], [-2.52, 3.22, 16.257], [1.625, 1.675, 16.253], [0.878, 5.972, 16.261], [4.706, 4.51, 16.153], [-1.578, 5.467, 18.092], [2.386, 4.051, 18.107], [-4.738, 2.695, 18.173], [-0.811, 1.362, 18.009], [3.199, 6.411, 19.948], [-0.815, 7.78, 19.954], [-0.028, 3.588, 19.931], [-3.945, 4.889, 20.022]]}, "structure_relaxed_in_r2scan": {"lattice_angstrom": [[6.291, 5.448, 0.0], [-7.864, 2.724, 0.0], [1.787, 1.463, 34.974]], "species": ["Te", "Te", "Te", "Te", "Y", "Y", "Y", "Te", "N", "N", "N", "Y", "Ga", "Ga", "N", "Ga", "N", "Ga", "N", "N", "N", "N", "Ga", "Ga", "N", "Ga", "Al", "Al", "Al", "Al", "Al", "Al", "Al", "N", "N", "N", "N", "N", "N", "N", "Ga", "Ga", "Ga", "Ga", "Ga", "Ga", "Ga", "N", "N", "N", "N", "N", "N", "N", "Al", "Al", "Al", "Al", "Al", "Al", "Al", "N", "N", "N", "N", "N", "N", "N", "Ga", "Ga", "Ga", "Ga", "Ga", "Ga", "Ga", "N", "N", "N", "N", "N", "N", "N", "Al", "Al", "Al", "Al", "Al", "Al", "Al", "N", "N", "N", "N", "N", "N", "N", "Ga", "Ga", "Ga", "Ga", "Ga", "Ga", "Ga", "N", "N", "N", "N", "N", "N", "N", "Al", "Al", "Al", "Al", "Al", "Al", "N", "N", "N", "N", "N", "N", "N", "Y", "Y", "Y", "Y", "Te", "Te", "Te", "Te", "Y", "Y", "Y", "Y", "Te", "Te", "Te", "Te", "Y", "Y", "Y", "Y"], "cartesian_positions_angstrom": [[-4.16, 1.689, -13.164], [5.979, 5.814, -13.122], [2.874, 3.003, -13.299], [-1.066, 4.44, -13.269], [1.418, 4.625, -11.048], [-2.871, 6.017, -10.917], [-1.701, 2.471, -10.819], [-0.139, 6.915, -10.083], [0.223, 3.134, -10.029], [-3.236, 3.917, -10.064], [3.095, 3.695, -9.973], [2.345, 1.573, -10.505], [0.025, 3.526, -8.092], [-3.14, 3.676, -8.094], [-1.59, 2.739, -7.368], [3.129, 3.671, -8.035], [1.595, 2.758, -7.249], [-1.528, 6.387, -7.727], [-3.152, 5.482, -7.33], [0.008, 5.35, -7.24], [-4.676, 2.745, -7.252], [3.142, 5.456, -7.304], [1.545, 6.366, -7.724], [-1.601, 0.889, -8.233], [-0.046, 0.038, -7.22], [-6.316, 3.637, -7.82], [-4.7, 2.74, -5.355], [-3.156, 5.446, -5.407], [-1.578, 2.723, -5.461], [0.0, 5.399, -5.345], [-0.021, 0.027, -5.35], [1.579, 2.74, -5.373], [3.165, 5.448, -5.401], [-6.286, 3.639, -4.801], [3.156, 3.639, -4.804], [-3.131, 3.642, -4.811], [-1.574, 6.354, -4.821], [-1.586, 0.928, -4.799], [-0.009, 3.602, -4.79], [1.573, 6.35, -4.819], [-6.291, 3.632, -2.846], [3.145, 3.632, -2.846], [-3.145, 3.632, -2.846], [-1.573, 6.356, -2.846], [-1.573, 0.908, -2.846], [0.0, 3.632, -2.846], [1.573, 6.356, -2.846], [-4.718, 2.724, -2.178], [-3.145, 5.448, -2.178], [-1.573, 2.724, -2.178], [0.0, 5.448, -2.178], [0.0, 0.0, -2.178], [1.573, 2.724, -2.178], [3.145, 5.448, -2.178], [-4.718, 2.724, -0.286], [-3.145, 5.448, -0.286], [-1.573, 2.724, -0.286], [0.0, 5.448, -0.286], [0.0, 0.0, -0.286], [1.573, 2.724, -0.286], [3.145, 5.448, -0.286], [-6.291, 3.632, 0.286], [3.145, 3.632, 0.286], [-3.145, 3.632, 0.286], [-1.573, 6.356, 0.286], [-1.573, 0.908, 0.286], [0.0, 3.632, 0.286], [1.573, 6.356, 0.286], [-6.291, 3.632, 2.252], [3.145, 3.632, 2.252], [-3.145, 3.632, 2.252], [-1.573, 6.356, 2.252], [-1.573, 0.908, 2.252], [0.0, 3.632, 2.252], [1.573, 6.356, 2.252], [-4.718, 2.724, 2.919], [-3.145, 5.448, 2.919], [-1.573, 2.724, 2.919], [0.0, 5.448, 2.919], [0.0, 0.0, 2.919], [1.573, 2.724, 2.919], [3.145, 5.448, 2.919], [-4.718, 2.724, 4.816], [-3.146, 5.441, 4.814], [-1.58, 2.727, 4.807], [0.007, 5.453, 4.807], [0.006, 0.002, 4.814], [1.574, 2.716, 4.807], [3.141, 5.452, 4.814], [-6.286, 3.632, 5.399], [3.141, 3.631, 5.379], [-3.148, 3.628, 5.399], [-1.57, 6.352, 5.378], [-1.571, 0.913, 5.379], [0.0, 3.632, 5.37], [1.571, 6.36, 5.398], [-0.0, 3.632, 7.308], [-1.566, 6.34, 7.327], [3.129, 3.633, 7.328], [-1.564, 0.922, 7.328], [-6.247, 3.604, 7.379], [1.576, 6.408, 7.379], [-3.191, 3.608, 7.38], [-4.718, 2.724, 8.124], [3.154, 5.453, 7.972], [-1.572, 8.162, 7.97], [-3.154, 5.453, 7.973], [0.011, 5.43, 8.007], [1.551, 2.724, 8.008], [-1.562, 2.743, 8.008], [-1.611, 8.134, 9.828], [-3.159, 5.5, 9.833], [3.198, 5.433, 9.832], [0.034, 5.423, 9.871], [1.532, 2.709, 9.873], [-1.565, 2.763, 9.875], [3.132, 3.601, 10.457], [-1.591, 0.932, 10.453], [-1.54, 6.361, 10.457], [-0.001, 3.634, 10.722], [-2.848, 3.848, 10.677], [1.612, 5.99, 10.679], [-6.627, 3.781, 10.675], [-4.719, 2.724, 10.914], [2.011, 4.429, 12.23], [-1.688, 4.967, 12.224], [-0.314, 1.471, 12.233], [-4.08, 5.0, 14.111], [-0.696, 7.577, 14.114], [3.238, 6.484, 14.117], [-0.007, 3.61, 14.444], [-2.542, 3.216, 16.193], [1.617, 1.676, 16.186], [0.876, 5.972, 16.172], [4.705, 4.525, 16.056], [-1.598, 5.469, 17.99], [2.352, 4.048, 17.991], [-4.764, 2.679, 18.087], [-0.843, 1.361, 17.923], [3.137, 6.373, 19.849], [-0.836, 7.781, 19.844], [-0.052, 3.586, 19.848], [-3.994, 4.901, 19.876]]}}, {"contact_face": "(111)", "contact_strains_percent": [-4.5, -4.5], "area_angstrom2": 60.0, "formula": "Al27Ga28N59Te13Y15", "electron_barrier_eV": 4.03, "hole_barrier_eV": 0.15, "interface_energy_J_per_m2": 0.41, "rough_electron_barrier_at_the_opposite_face_eV": 0.07, "k_mesh": [4, 4, 1], "largest_force_eV_per_angstrom": 0.095, "relaxation_settled": true, "thickest_mixed_layer_angstrom": 0.0, "contact_atoms": 28, "contact_atoms_over_3.6_angstrom_from_the_semiconductors": 19, "structure_from_the_learned_potential": {"lattice_angstrom": [[6.291, 5.448, 0.0], [-7.864, 2.724, 0.0], [3.703, -0.043, 35.194]], "species": ["Te", "Te", "Te", "Te", "Y", "Y", "Te", "N", "N", "Y", "N", "Y", "Ga", "Ga", "Ga", "N", "N", "N", "N", "N", "Ga", "N", "Ga", "N", "Ga", "Ga", "Al", "Al", "Al", "Al", "Al", "Al", "Al", "N", "N", "N", "N", "N", "N", "N", "Ga", "Ga", "Ga", "Ga", "Ga", "Ga", "Ga", "N", "N", "N", "N", "N", "N", "N", "Al", "Al", "Al", "Al", "Al", "Al", "Al", "N", "N", "N", "N", "N", "N", "N", "Ga", "Ga", "Ga", "Ga", "Ga", "Ga", "Ga", "N", "N", "N", "N", "N", "N", "N", "Al", "Al", "Al", "Al", "Al", "Al", "Al", "N", "N", "N", "N", "N", "N", "N", "Ga", "Ga", "Ga", "Ga", "Ga", "Ga", "N", "N", "N", "N", "N", "N", "N", "Ga", "Al", "Al", "Al", "Al", "Al", "Al", "N", "N", "N", "N", "N", "N", "N", "Y", "Y", "Y", "Te", "Te", "Te", "Te", "Y", "Y", "Y", "Y", "Te", "Te", "Te", "Te", "Y", "Y", "Y", "Y"], "cartesian_positions_angstrom": [[4.432, 4.322, -13.152], [1.38, 1.718, -13.214], [0.544, 5.769, -13.321], [-2.513, 2.902, -13.279], [1.881, 4.342, -10.864], [-4.76, 2.695, -11.104], [-7.591, 2.398, -10.158], [-0.175, 3.722, -10.088], [2.254, 6.372, -10.02], [-1.771, 1.998, -10.014], [-3.164, 3.744, -10.008], [-1.749, 5.02, -11.083], [1.695, 6.351, -8.119], [0.056, 3.668, -8.123], [-3.222, 3.736, -8.055], [0.072, 5.465, -7.379], [-1.588, 2.712, -7.465], [-3.143, 5.476, -7.309], [1.547, 2.723, -7.331], [-4.706, 2.712, -7.346], [-6.319, 3.622, -7.722], [3.093, 5.374, -7.218], [3.172, 3.628, -8.33], [6.334, 5.41, -7.066], [-1.593, 0.827, -7.209], [-1.549, 6.375, -7.789], [-4.691, 2.711, -5.401], [-3.169, 5.458, -5.403], [-1.569, 2.807, -5.407], [0.025, 5.447, -5.426], [0.06, -0.032, -5.21], [1.576, 2.736, -5.419], [3.06, 5.391, -5.336], [-6.25, 3.643, -4.818], [3.134, 3.61, -4.803], [-3.142, 3.639, -4.854], [-1.566, 6.317, -4.816], [-1.588, 0.928, -4.917], [0.006, 3.641, -4.857], [1.554, 6.364, -4.816], [-6.291, 3.632, -2.846], [3.145, 3.632, -2.846], [-3.145, 3.632, -2.846], [-1.573, 6.356, -2.846], [-1.573, 0.908, -2.846], [0.0, 3.632, -2.846], [1.573, 6.356, -2.846], [-4.718, 2.724, -2.178], [-3.145, 5.448, -2.178], [-1.573, 2.724, -2.178], [0.0, 5.448, -2.178], [0.0, 0.0, -2.178], [1.573, 2.724, -2.178], [3.145, 5.448, -2.178], [-4.718, 2.724, -0.286], [-3.145, 5.448, -0.286], [-1.573, 2.724, -0.286], [0.0, 5.448, -0.286], [0.0, 0.0, -0.286], [1.573, 2.724, -0.286], [3.145, 5.448, -0.286], [-6.291, 3.632, 0.286], [3.145, 3.632, 0.286], [-3.145, 3.632, 0.286], [-1.573, 6.356, 0.286], [-1.573, 0.908, 0.286], [0.0, 3.632, 0.286], [1.573, 6.356, 0.286], [-6.291, 3.632, 2.252], [3.145, 3.632, 2.252], [-3.145, 3.632, 2.252], [-1.573, 6.356, 2.252], [-1.573, 0.908, 2.252], [0.0, 3.632, 2.252], [1.573, 6.356, 2.252], [-4.718, 2.724, 2.919], [-3.145, 5.448, 2.919], [-1.573, 2.724, 2.919], [0.0, 5.448, 2.919], [0.0, 0.0, 2.919], [1.573, 2.724, 2.919], [3.145, 5.448, 2.919], [-4.722, 2.726, 4.818], [-3.148, 5.454, 4.825], [-1.574, 2.73, 4.824], [-0.003, 5.45, 4.822], [0.001, -0.003, 4.822], [1.581, 2.725, 4.846], [3.152, 5.436, 4.823], [-6.295, 3.614, 5.37], [3.163, 3.635, 5.393], [-3.155, 3.636, 5.386], [-1.576, 6.356, 5.399], [-1.573, 0.908, 5.382], [-0.008, 3.641, 5.353], [1.58, 6.356, 5.375], [1.588, 6.36, 7.328], [-1.582, 0.913, 7.346], [-3.156, 3.658, 7.356], [0.044, 3.618, 7.33], [-6.312, 3.656, 7.358], [-1.586, 6.355, 7.379], [1.569, 2.71, 7.9], [-1.572, 2.745, 7.943], [0.022, 5.456, 7.964], [-4.736, 2.72, 8.002], [-0.019, 0.008, 8.024], [3.142, 5.452, 8.014], [-3.124, 5.436, 8.084], [3.141, 3.596, 7.425], [-1.501, 2.811, 9.801], [0.024, 5.364, 9.818], [-4.76, 2.761, 9.865], [-0.077, 0.019, 9.913], [3.174, 5.359, 9.898], [-3.09, 5.427, 10.063], [3.357, 3.712, 10.611], [-0.138, 3.735, 10.56], [-1.486, 6.363, 10.476], [-1.618, 1.007, 10.478], [-3.166, 3.538, 10.528], [1.62, 6.38, 10.633], [-6.331, 3.299, 10.745], [1.602, 2.75, 11.315], [-2.927, 1.871, 12.006], [-0.152, 6.985, 12.078], [1.903, 5.242, 14.331], [-5.127, 3.817, 14.316], [-1.154, 2.513, 14.491], [-2.116, 6.56, 14.496], [4.245, 5.677, 16.26], [0.323, 7.049, 16.236], [1.215, 2.944, 16.184], [-2.838, 4.284, 16.263], [0.352, 0.73, 18.176], [-3.595, 2.016, 18.152], [3.472, 3.397, 18.216], [-0.427, 4.746, 18.094], [1.831, 5.266, 20.048], [-1.962, 6.561, 20.014], [-1.276, 2.582, 20.029], [-5.094, 3.751, 20.089]]}, "structure_relaxed_in_r2scan": {"lattice_angstrom": [[6.291, 5.448, 0.0], [-7.864, 2.724, 0.0], [3.853, -0.154, 35.095]], "species": ["Te", "Te", "Te", "Te", "Y", "Y", "Te", "N", "N", "Y", "N", "Y", "Ga", "Ga", "Ga", "N", "N", "N", "N", "N", "Ga", "N", "Ga", "N", "Ga", "Ga", "Al", "Al", "Al", "Al", "Al", "Al", "Al", "N", "N", "N", "N", "N", "N", "N", "Ga", "Ga", "Ga", "Ga", "Ga", "Ga", "Ga", "N", "N", "N", "N", "N", "N", "N", "Al", "Al", "Al", "Al", "Al", "Al", "Al", "N", "N", "N", "N", "N", "N", "N", "Ga", "Ga", "Ga", "Ga", "Ga", "Ga", "Ga", "N", "N", "N", "N", "N", "N", "N", "Al", "Al", "Al", "Al", "Al", "Al", "Al", "N", "N", "N", "N", "N", "N", "N", "Ga", "Ga", "Ga", "Ga", "Ga", "Ga", "N", "N", "N", "N", "N", "N", "N", "Ga", "Al", "Al", "Al", "Al", "Al", "Al", "N", "N", "N", "N", "N", "N", "N", "Y", "Y", "Y", "Te", "Te", "Te", "Te", "Y", "Y", "Y", "Y", "Te", "Te", "Te", "Te", "Y", "Y", "Y", "Y"], "cartesian_positions_angstrom": [[4.341, 4.487, -13.044], [1.247, 1.82, -13.091], [0.411, 5.881, -13.254], [-2.659, 3.078, -13.267], [1.792, 4.356, -10.892], [-4.837, 2.7, -11.061], [-7.618, 2.473, -10.041], [-0.239, 3.766, -10.087], [2.23, 6.359, -10.027], [-1.763, 1.997, -10.455], [-3.187, 3.714, -10.0], [-1.857, 5.113, -11.005], [1.704, 6.343, -8.135], [0.011, 3.655, -8.145], [-3.182, 3.682, -8.078], [0.08, 5.458, -7.371], [-1.579, 2.736, -7.387], [-3.144, 5.458, -7.326], [1.537, 2.718, -7.339], [-4.694, 2.701, -7.339], [-6.311, 3.606, -7.736], [3.133, 5.381, -7.245], [3.142, 3.608, -8.275], [6.314, 5.429, -7.045], [-1.57, 0.846, -7.505], [-1.54, 6.376, -7.745], [-4.691, 2.704, -5.405], [-3.165, 5.444, -5.41], [-1.568, 2.764, -5.405], [0.034, 5.439, -5.426], [0.023, -0.012, -5.208], [1.574, 2.735, -5.421], [3.113, 5.411, -5.36], [-6.253, 3.64, -4.813], [3.142, 3.615, -4.813], [-3.141, 3.632, -4.844], [-1.564, 6.318, -4.818], [-1.588, 0.925, -4.831], [0.006, 3.635, -4.845], [1.571, 6.353, -4.82], [-6.291, 3.632, -2.846], [3.145, 3.632, -2.846], [-3.145, 3.632, -2.846], [-1.573, 6.356, -2.846], [-1.573, 0.908, -2.846], [0.0, 3.632, -2.846], [1.573, 6.356, -2.846], [-4.718, 2.724, -2.178], [-3.145, 5.448, -2.178], [-1.573, 2.724, -2.178], [0.0, 5.448, -2.178], [0.0, 0.0, -2.178], [1.573, 2.724, -2.178], [3.145, 5.448, -2.178], [-4.718, 2.724, -0.286], [-3.145, 5.448, -0.286], [-1.573, 2.724, -0.286], [0.0, 5.448, -0.286], [0.0, 0.0, -0.286], [1.573, 2.724, -0.286], [3.145, 5.448, -0.286], [-6.291, 3.632, 0.286], [3.145, 3.632, 0.286], [-3.145, 3.632, 0.286], [-1.573, 6.356, 0.286], [-1.573, 0.908, 0.286], [0.0, 3.632, 0.286], [1.573, 6.356, 0.286], [-6.291, 3.632, 2.252], [3.145, 3.632, 2.252], [-3.145, 3.632, 2.252], [-1.573, 6.356, 2.252], [-1.573, 0.908, 2.252], [0.0, 3.632, 2.252], [1.573, 6.356, 2.252], [-4.718, 2.724, 2.919], [-3.145, 5.448, 2.919], [-1.573, 2.724, 2.919], [0.0, 5.448, 2.919], [0.0, 0.0, 2.919], [1.573, 2.724, 2.919], [3.145, 5.448, 2.919], [-4.722, 2.725, 4.823], [-3.147, 5.452, 4.832], [-1.575, 2.728, 4.83], [-0.003, 5.449, 4.828], [-0.001, -0.005, 4.827], [1.581, 2.723, 4.855], [3.151, 5.436, 4.829], [-6.296, 3.613, 5.366], [3.163, 3.634, 5.388], [-3.154, 3.634, 5.379], [-1.575, 6.356, 5.392], [-1.573, 0.907, 5.374], [-0.006, 3.639, 5.349], [1.58, 6.356, 5.366], [1.587, 6.357, 7.326], [-1.58, 0.907, 7.344], [-3.159, 3.651, 7.357], [0.037, 3.618, 7.337], [-6.312, 3.647, 7.363], [-1.585, 6.352, 7.38], [1.572, 2.71, 7.888], [-1.574, 2.734, 7.935], [0.023, 5.454, 7.957], [-4.736, 2.717, 7.998], [-0.019, 0.004, 8.02], [3.14, 5.45, 8.004], [-3.12, 5.427, 8.075], [3.15, 3.595, 7.425], [-1.51, 2.795, 9.798], [0.028, 5.365, 9.814], [-4.76, 2.756, 9.866], [-0.082, 0.012, 9.911], [3.166, 5.357, 9.887], [-3.087, 5.411, 10.053], [3.344, 3.695, 10.576], [-0.126, 3.717, 10.526], [-1.489, 6.355, 10.479], [-1.622, 0.992, 10.487], [-3.16, 3.529, 10.53], [1.615, 6.371, 10.632], [-6.336, 3.308, 10.74], [1.601, 2.744, 11.331], [-2.933, 1.856, 12.0], [-0.162, 6.991, 12.071], [1.883, 5.259, 14.337], [-5.167, 3.842, 14.329], [-1.17, 2.542, 14.471], [-2.129, 6.58, 14.461], [4.259, 5.706, 16.228], [0.305, 7.068, 16.23], [1.198, 2.971, 16.201], [-2.834, 4.318, 16.247], [0.341, 0.733, 18.171], [-3.604, 2.038, 18.106], [3.491, 3.438, 18.193], [-0.447, 4.77, 18.081], [1.824, 5.297, 20.005], [-1.951, 6.569, 20.024], [-1.307, 2.59, 19.987], [-5.08, 3.795, 20.044]]}}], "notes_on_the_results": {"notes": ["at hole barriers under 0.60 eV the Fermi level is inside r²SCAN's own valence band, whose holes may hold the barrier up", "the search could add or remove atoms at the chemical potentials given, as if from a reservoir, and the interface energy includes what that gained; had the two crystals been their only source, with pure elements left over or the alloy's proportions shifted, the same cells would give 1.10 J/m², or less if those elements reacted in turn"]}, "run_times": ["structure search with the learned potential PET-MAD, 2 runs (142 to 143 atoms): 638 to 721 s each on 16 vCPUs (AMD EPYC, Intel Xeon).", "r²SCAN relaxation in our DFT code, 2 runs (142 to 143 atoms): 265 to 1,000 s each on 16 vCPUs (AMD EPYC, Intel Xeon).", "r²SCAN single point in our DFT code (143 atoms): 372 s on 16 vCPUs (AMD EPYC).", "r²SCAN single point in our DFT code (142 atoms): 153 s on 16 vCPUs (Intel Xeon)."]}